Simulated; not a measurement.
{"formula": "C2H2F3KO4S", "space_group": "P2_1/c", "property": "Bader charges", "method": {"name": "r²SCAN+rVV10, with Bader's analysis of the density", "program": "our DFT code", "known_error": "In our tests on over 100 crystals, our DFT code's and VASP's mean charges of an element differed by 0.01 e in the median, and by about 0.3 e at most, in perchlorates, where our DFT code's match a calculation with all the electrons."}, "notes": ["Sites are numbered by element in the order of the structure's list, and are given only where an element's atoms differ by 0.05 e or more.", "A Bader charge is not an oxidation state: in a salt it's usually smaller, and in an alloy it also counts how the atoms share the space.", "Our own script averages the atoms' charges, and gives any maximum of the density on a bond between two like atoms of a non-metal or metalloid to those atoms.", "The remaining notes are on the crystal's structure and ground state.", "The gap in r²SCAN+rVV10 is typically 20 to 30% too narrow, by our tests."], "values": {"mean_charges_e": {"K": 0.9, "H": 0.13, "C": 1.17, "O": -1.37, "S": 4.01, "F": -0.68}, "charges_of_unlike_sites_e": {"C1": 0.49, "C2": 1.86, "O1": -1.43, "O2": -1.42, "O3": -1.42, "O4": -1.22}, "mean_basin_volumes_Å3": {"K": 19.0, "H": 5.5, "C": 5.3, "O": 16.8, "S": 3.6, "F": 15.6}}, "structure": {"cell": {"a": 11.562, "b": 6.97, "c": 8.917, "beta": 107.25}, "sites": [["K", "4e", 0.0681, 0.1679, 0.2109], ["H", "4e", 0.261, 0.6359, 0.466], ["H", "4e", 0.4049, 0.7477, 0.543], ["C", "4e", 0.3331, 0.6698, 0.5729], ["C", "4e", 0.3836, 0.0163, 0.1518], ["O", "4e", 0.076, 0.6851, 0.5931], ["O", "4e", 0.1444, 0.5273, 0.2478], ["O", "4e", 0.1418, 0.5411, 0.9724], ["O", "4e", 0.2909, 0.7191, 0.1809], ["S", "4e", 0.153, 0.6447, 0.117], ["F", "4e", 0.2993, 0.1191, 0.1949], ["F", "4e", 0.4225, 0.1262, 0.0532], ["F", "4e", 0.4763, -0.0107, 0.2823]], "relaxed_in": "r²SCAN+rVV10", "starting_structure": "a measured one from the Crystallography Open Database"}, "ground_state": {"method": "r²SCAN+rVV10", "program": "our DFT code", "energy_above_hull_meV_per_atom": 221, "magnetic_order": "none"}, "notes_on_the_results": {"notes": ["The basins leave out 8% of the cell, where the density is under 0.001 electrons per bohr³.", "The remaining notes are on the crystal's structure and ground state.", "Its volume ends 5% smaller than in the measured structure from which it began. The calculation leaves out thermal and zero-point expansion."]}, "run_times": {"this_property": ["Our DFT code, r²SCAN+rVV10 single point with Bader charges (52 atoms, 60 k-points): 46 s on 16 vCPUs (AMD EPYC)."]}}